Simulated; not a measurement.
{"formula": "RbClO3", "space_group": "R3m", "property": "relaxed structure and formation energy", "method": {"name": "r²SCAN", "program": "dft", "known_error": "On oxides and halides in our tests, it missed measured formation enthalpies by 0.07 eV per atom and volumes by 1% on average. Its competing phases and elements may have used one too. Put on one zero, their energies agreed within 0.13 meV per atom in nine of ten, but about one magnetic run in fifty ended in another state."}, "notes": ["A learned potential took the relaxation's first steps, and DFT finished it. No distortion of lower symmetry was looked for, except any that an order of spins or orbitals brings, so the crystal may be unstable against one.", "The hull is built from a list of measured and predicted phases of these elements, in the same method. Most of those were relaxed by a learned potential and then loosely by DFT, which in a few left the potential's cell as it was.", "The formation energy is relative to bcc Rb, Cl₂ molecules and O₂ molecules.", "The gap in r²SCAN is typically 20 to 30% too narrow, by our tests."], "caution": "Some of these results are doubtful; see the notes after them.", "structure": {"cell": {"a": 6.077, "c": 8.113}, "sites": [["Rb", "3a", 0, 0, 0], ["Cl", "3a", 0, 0, 0.4665], ["O", "9b", 0.1314, 0.8686, 0.3961]], "relaxed_in": "r²SCAN", "before_relaxation": {"source": "a measured one from the Crystallography Open Database", "space_group": "R3m", "cell": {"a": 6.092, "c": 8.173}, "sites": [["Rb", "3a", 0, 0, 0], ["Cl", "3a", 0, 0, 0.4668], ["O", "9b", 0.1296, 0.8704, 0.3981]]}}, "values": {"formation_energy_eV_per_atom": -0.81, "energy_above_hull_meV_per_atom": 97, "cohesive_energy_eV_per_atom": 2.92, "band_gap_eV": 5.66, "gap_is_direct": true, "least_direct_gap_eV": 5.66, "density_g_per_cm3": 3.24, "volume_Å3_per_atom": 17.3, "magnetic_order": "none", "dimensions_of_bonding": 3, "is_polar": true, "nearest_neighbours_Å": {"Cl–O": 1.5, "Rb–O": 3.06}, "neighbours": {"Rb": "12 O (3 at 3.06, 6 at 3.10 and 3 at 3.50 Å) [distorted RbO₁₂ cuboctahedron]", "Cl": "3 O at 1.50 Å", "O": "1 Cl at 1.50 Å and 4 Rb (1 at 3.06, 2 at 3.10 and 1 at 3.50 Å)"}, "shortest_distances_of_other_pairs_Å": {"Rb–Cl": 3.67}, "lowest_mixture_of_other_formulas": [{"formula": "O2", "space_group": "C2/m", "share_of_atoms": 0.6, "formation_energy_eV_per_atom": -0.028, "structure_is_from": "the Materials Project"}, {"formula": "RbCl", "space_group": "Fm-3m", "share_of_atoms": 0.4, "formation_energy_eV_per_atom": -2.225, "structure_is_from": "the Materials Project"}], "energy_above_that_mixture_meV_per_atom": 97}, "measured": ["Measured at an unlisted temperature: a = 6.092 Å and c = 8.173 Å (Brunton, Materials Research Bulletin 8, 791, 1973; COD 1524107). The relaxed volume is 1.2% smaller. In the measured cell, the relaxed fractional coordinates put every atom within 0.02 Å of its measured place.", "The measured enthalpy of formation is −0.835 eV per atom, at 298 K, from a table of recommended values, taken here to be of the form with space group R3m (assessed by Wagman et al., NBS Technical Note 270-8, 1981).", "The measured heat capacity is 20.64 J/(K·mol of atoms), at 298.15 K (assessed by Parker et al., Journal of Physical and Chemical Reference Data, 1987).", "The measured standard entropy is 30.38 J/(K·mol of atoms), at 298.15 K (assessed by Parker et al., Journal of Physical and Chemical Reference Data, 1987).", "The measured refractive index is 1.484, for light polarised along c, on a powder (Swanson et al., NBS Circular 539, 1959).", "The measured refractive index is 1.572, for light polarised in the basal plane, on a powder (Swanson et al., NBS Circular 539, 1959).", "A measured enthalpy of formation is usually for about 298 K, and from the elements in their standard states. It includes zero-point motion and the heat that the compound and its elements take up from 0 K, which a calculated formation energy leaves out.", "Measured: density 3.19 g/cm³ (hexagonal).", "Measured: density 3.19 g/cm³ (given as specific gravity).", "Measured: density 3.184 g/cm³ (293 K).", "Measured: formation enthalpy -392.4 kJ/mol (298 K).", "Measured: formation enthalpy -403 kJ/mol, or -0.835 eV per atom (at 298 K, from a table of recommended values).", "Measured: formation enthalpy -402.9 kJ/mol, or -0.8352 eV/atom (298 K).", "Measured: volume 17.51 Å³/atom (diffraction)."], "notes_on_the_results": {"notes": ["Learned potentials relaxed some other structures of this formula and put them higher, and DFT didn't calculate them, so one may still be lower.", "No moments survive from a start with parallel spins.", "The band gap is direct, at the zone-boundary point k = (0, 0, 1.5). Here k is in the reciprocal axes of the conventional cell."]}, "run_times": {"relaxation_and_ground_state": ["r²SCAN single point, 2 runs (5 atoms): 6 s (500 k-points) and 7 s (108 k-points, spin-polarised) on 4 vCPUs (Intel Xeon).", "r²SCAN relaxation (5 atoms, 108 k-points, 5 steps): 6 s on 4 vCPUs (Intel Xeon).", "r²SCAN single point with band energies, 2 runs (5 atoms, 108 k-points): 5 s (bands at 3 k-points) and 9 s (bands at 101 k-points) on 4 vCPUs (Intel Xeon).", "Together these used 2.2 vCPU-minutes."]}}